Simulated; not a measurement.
{"formula": "YBiS3", "space_group": "P2_1/m", "property": "relaxed structure and formation energy", "method": {"name": "r²SCAN+rVV10", "program": "dft", "known_error": "On layered crystals in our tests, it missed measured formation enthalpies by 0.08 eV per atom and volumes by 1.9% on average. Its competing phases and elements may have used any of our builds. Put on one zero, their energies agreed within 0.13 meV per atom in nine of ten, but about one magnetic run in fifty ended in another state."}, "notes": ["The values with spin–orbit coupling rest on a further run, with no atom moved. All the others leave it out. In our tests on four compounds of Pb, formation energies lay 0.12 eV per atom below measured enthalpies on average without the coupling, and 0.03 below with it.", "The hull is built from a list of measured and predicted phases of these elements, in the same method. Most of those were relaxed by a learned potential and then loosely by DFT, which in a few left the potential's cell as it was.", "In our tests the cohesive energies of 22 transition metals missed by 0.4 eV per atom on average, and a compound carries its elements' errors in proportion.", "Without spin–orbit coupling, which lowers free atoms of Tl, Pb, Bi and Po, the cohesive energy is too high.", "A label such as S1 counts that element's sites, in the structure's order.", "The formation energy is relative to hcp Y (ferromagnetic in r²SCAN+rVV10, unlike the real metal; the moments lower that metal by about 40 meV per Y atom), rhombohedral Bi and orthorhombic S₈.", "Our list of phases has no other structure of this formula, so none was compared.", "Without spin–orbit coupling, the gap in r²SCAN+rVV10 of a compound of Pb, Bi or Po can be far wider than the real one, as it is in PbTe and Bi₂Te₃.", "With spin–orbit coupling a gap in r²SCAN+rVV10 is usually too narrow, so it needn't be nearer the real one than the gap without."], "structure": {"cell": {"a": 7.118, "b": 3.995, "c": 9.071, "beta": 90.48}, "sites": [["Y", "2e", 0.0751, 0.25, 0.1959], ["Bi", "2e", 0.4149, 0.25, 0.8017], ["S", "2e", 0.096, 0.25, 0.6577], ["S", "2e", 0.4174, 0.25, 0.3399], ["S", "2e", 0.7824, 0.25, 0.9899]], "relaxed_in": "r²SCAN+rVV10", "before_relaxation": {"source": "a calculated one from the Alexandria database", "space_group": "P2_1/m", "cell": {"a": 7.115, "b": 4.02, "c": 9.968, "beta": 90.1}, "sites": [["Y", "2e", 0.0746, 0.25, 0.1773], ["Bi", "2e", 0.4163, 0.25, 0.813], ["S", "2e", 0.091, 0.25, 0.6854], ["S", "2e", 0.4113, 0.25, 0.3172], ["S", "2e", 0.777, 0.25, 0.9926]]}}, "values": {"formation_energy_eV_per_atom": -1.387, "energy_above_hull_meV_per_atom": 53, "cohesive_energy_eV_per_atom": 4.61, "band_gap_eV": 1.82, "gap_is_direct": false, "least_direct_gap_eV": 2.16, "density_g_per_cm3": 5.07, "volume_Å3_per_atom": 25.79, "magnetic_order": "none", "formation_energy_with_spin_orbit_eV_per_atom": -1.326, "band_gap_with_spin_orbit_eV": 1.5, "least_direct_gap_with_spin_orbit_eV": 1.79, "dimensions_of_bonding": 2, "is_polar": false, "nearest_neighbours_Å": {"Bi–S": 2.61, "Y–S": 2.7}, "neighbours": {"Y": "6 S at 2.70 to 2.81 Å [YS₆ octahedron, angles 82 to 100°]", "Bi": "6 S (3 at 2.61 to 2.66 and 3 at 3.09 to 3.11 Å)", "S1": "1 Bi at 2.61 Å and 2 Y at 2.70 Å", "S2": "2 Bi at 2.66 Å and 1 Y at 2.75 Å", "S3": "3 Y (1 at 2.79 and 2 at 2.81 Å) and 3 Bi (2 at 3.09 and 1 at 3.11 Å)"}, "shortest_distances_of_other_pairs_Å": {"Y–Y": 3.99, "Bi–Bi": 3.99}, "lowest_mixture_of_other_formulas": [{"formula": "Bi2S3", "space_group": "Pnma", "share_of_atoms": 0.5, "formation_energy_eV_per_atom": -0.454, "structure_is_from": "the Materials Project"}, {"formula": "Y2S3", "space_group": "Pnma", "share_of_atoms": 0.5, "formation_energy_eV_per_atom": -2.427, "structure_is_from": "the Materials Project"}], "energy_above_that_mixture_meV_per_atom": 53}, "notes_on_the_results": {"notes": ["DFT reaches this structure both by itself and after a learned potential has taken the relaxation's first steps. No distortion of lower symmetry was looked for, except any that an order of spins or orbitals brings, so the crystal may be unstable against one.", "Through its 6 S, Y shares edges with 4 Y and 5 Bi, and corners with 3 Bi. Through its 6 S, Bi shares edges with 5 Y and 4 Bi, and corners with 3 Y.", "The strongest bonds, judged by their lengths, form layers, and the shortest contact between those is S–S at 3.69 Å.", "The Y₂S₃ in the mixture lies 10 meV per atom below a measured form, which is in space group P2_1/m (COD 4030479).", "No moments survive from a start with parallel spins.", "The band gap is indirect, from the zone-boundary point k = (0.5, 0, 0) to the zone-boundary point k = (0, 0, 0.5). The least direct gap lies at the zone-boundary point k = (0, 0, 0.5). Here k is in the reciprocal axes of the conventional cell."]}, "run_times": {"relaxation_and_ground_state": ["r²SCAN+rVV10 single point, 3 runs (10 atoms): from 7 s (24 k-points) to 16 s (36 k-points, spin-polarised) on 4 vCPUs (AMD EPYC), summing to 38 s.", "r²SCAN+rVV10 relaxation, 2 runs (10 atoms): 9 s (144 k-points, 2 steps) and 10 s (36 k-points, 8 steps) on 16 vCPUs (AMD EPYC).", "r²SCAN+rVV10 relaxation, 2 runs (10 atoms, 24 k-points): 14 s (6 steps) and 14 s (5 steps) on 4 vCPUs (AMD EPYC).", "r²SCAN+rVV10 single point with band energies (10 atoms, 40 k-points, bands at 96 k-points): 8 s on 16 vCPUs (AMD EPYC).", "r²SCAN+rVV10 single point with band energies (10 atoms, 40 k-points, bands at 27 k-points): 10 s on 4 vCPUs (AMD EPYC).", "r²SCAN+rVV10+SOC single point with band energies, 2 runs (10 atoms, 24 k-points): 8 s (bands at 14 k-points) and 8 s (with a search for the band edges over many further k-points) on 16 vCPUs (AMD EPYC).", "Together these used 17 vCPU-minutes."]}}